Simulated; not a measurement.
{"formula": "BaSrMg2", "space_group": "Fm-3m", "property": "relaxed structure and formation energy", "method": {"name": "r²SCAN", "program": "dft", "known_error": "On alloys and other crystals with few anions or none in our tests, it missed measured formation enthalpies by 0.05 eV per atom and volumes by 1.5% on average. Its competing phases and elements may have used any of our builds. Put on one zero, their energies agreed within 0.13 meV per atom in nine of ten, but about one magnetic run in fifty ended in another state."}, "notes": ["A learned potential took the relaxation's first steps, and DFT finished it. No distortion of lower symmetry was looked for, except any that an order of spins or orbitals brings, so the crystal may be unstable against one.", "The hull is built from a list of measured and predicted phases of these elements, in the same method. Most of those were relaxed by a learned potential and then loosely by DFT, which in a few left the potential's cell as it was.", "The states at the Fermi level are averaged over about 0.1 eV.", "The formation energy is relative to bcc Ba, fcc Sr (ferromagnetic in r²SCAN, unlike the real metal; the moments lower that metal by about 8 meV per Sr atom) and hcp Mg.", "Our list of phases has no other structure of this formula, so none was compared."], "values": {"formation_energy_eV_per_atom": -0.049, "energy_above_hull_meV_per_atom": 38, "cohesive_energy_eV_per_atom": 1.86, "band_gap_eV": 0.0, "states_at_fermi_level_per_eV_per_atom": 0.88, "unenhanced_sommerfeld_coefficient_mJ_per_K2_per_mol_of_atoms": 2.06, "density_g_per_cm3": 2.88, "volume_Å3_per_atom": 39.41, "magnetic_order": "none", "dimensions_of_bonding": 3, "is_polar": false, "nearest_neighbours_Å": {"Ba–Mg": 3.71, "Sr–Mg": 3.71}, "neighbours": {"Ba": "8 Mg at 3.71 Å and 6 Sr at 4.29 Å", "Sr": "8 Mg at 3.71 Å and 6 Ba at 4.29 Å", "Mg": "4 Sr at 3.71 Å and 4 Ba at 3.71 Å"}, "lowest_mixture_of_other_formulas": [{"formula": "SrMg2", "space_group": "P6_3/mmc", "share_of_atoms": 0.65, "formation_energy_eV_per_atom": -0.111, "structure_is_from": "the Materials Project"}, {"formula": "Ba13Sr2", "space_group": "P-1", "share_of_atoms": 0.25, "formation_energy_eV_per_atom": -0.022, "structure_is_from": "Alexandria"}, {"formula": "BaMg2", "space_group": "P6_3/mmc", "share_of_atoms": 0.1, "formation_energy_eV_per_atom": -0.097, "structure_is_from": "the Materials Project"}], "energy_above_that_mixture_meV_per_atom": 38}, "structure": {"cell": {"a": 8.575}, "sites": [["Ba", "4a", 0, 0, 0], ["Sr", "4b", 0.5, 0.5, 0.5], ["Mg", "8c", 0.25, 0.25, 0.25]], "relaxed_in": "r²SCAN", "before_relaxation": {"source": "a calculated one from the Alexandria database", "space_group": "Fm-3m", "cell": {"a": 8.55}, "sites": [["Ba", "4a", 0, 0, 0], ["Sr", "4b", 0.5, 0.5, 0.5], ["Mg", "8c", 0.25, 0.25, 0.25]]}}, "notes_on_the_results": {"notes": ["The relaxed crystal is itself among the listed phases, one from Alexandria.", "No lower state came from starting with parallel or opposed spins. The first, coarse run had moments, which died in the relaxation."]}, "run_times": {"relaxation_and_ground_state": ["The learned potential PET-MAD, first guess at the structure, which DFT may not use (4 atoms): 11 s on 4 vCPUs (Intel Xeon).", "r²SCAN single point, 7 runs: from 5 s (4 atoms, 6×6×6 k-mesh, light settings) to 14 s (8 atoms, 108 k-points, spin-polarised, light settings) on 4 vCPUs (AMD EPYC), summing to 63 s.", "r²SCAN relaxation, 3 runs (4 atoms, 4 steps): from 9 s (6×6×6 k-mesh, spin-polarised) to 15 s (11×11×11 k-mesh) on 4 vCPUs (AMD EPYC), summing to 34 s.", "r²SCAN single point with band energies (4 atoms, 7×7×7 k-mesh, bands at 68 k-points): 8 s on 4 vCPUs (AMD EPYC).", "Together these used 7.7 vCPU-minutes."]}}